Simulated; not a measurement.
{"formula": "La6Mg23P", "space_group": "Fm-3m", "property": "orbital make-up of the electronic states", "method": {"name": "r²SCAN, with Löwdin's projections of the states", "program": "our DFT code", "known_error": "In our tests on 61 crystals, our DFT code and VASP agreed within 0.05 eV on a centre and 1 point on a share nine times in ten, but another choice of orbitals often changes a share by 10 to 60% of itself, and typically moves a centre by 0.1 eV, or by 0.3 for an early metal's d and 0.7 for a metal's p."}, "notes": ["Our DFT code projects the states on free atoms' orbitals, made orthogonal by Löwdin's method, and our own script averages over energy, so counts and shares are approximate.", "A shell's centre is the mean energy of the middle 80% of its filled states, over all its element's atoms, and its marks are the means around their 10% and 90% points. Its count includes its share of the bonds, so a formally empty shell has one too.", "Energies are from the Fermi level, and states are counted down to −12 eV, or −17 for La 5d and P 3p. A shell may have gaps between its marks, so its centre is a mean and needn't be a level. Weight in a distant band can pull a mark far out, and the centre too.", "Densities of states are of both spins, and are converged to about 5%, except beside narrow peaks and in dips. Those at the Fermi level are averaged over about 0.1 eV, so beside a steep edge they take in its tail.", "The d shell of La is wide enough to take in part of the neighbours' states, so its weight in the filled states and at the Fermi level can be too high.", "The f shell of La is empty in the free atom, so its count is mixed in from other states, and its weight in the filled states and at the Fermi level depends much on the projection."], "caution": "Some of these results are doubtful; see the notes after them.", "structure": {"cell": {"a": 14.628}, "sites": [["La", "24e", 0.2979, 0, 0], ["Mg", "4a", 0, 0, 0], ["Mg", "24d", 0, 0.25, 0.25], ["Mg", "32f", 0.1221, 0.1221, 0.1221], ["Mg", "32f", 0.3272, 0.3272, 0.3272], ["P", "4b", 0.5, 0.5, 0.5]], "relaxed_in": "r²SCAN", "starting_structure": "a measured one from the Crystallography Open Database"}, "values": {"filled_shells": {"La 5d": {"electrons_per_atom": 2.8, "centre_eV": -1.34, "lower_mark_eV": -3.5, "upper_mark_eV": -0.2}, "La 4f": {"electrons_per_atom": 0.1, "centre_eV": -1.12, "lower_mark_eV": -2.9, "upper_mark_eV": -0.1}, "P 3p": {"electrons_per_atom": 3.7, "centre_eV": -2.63, "lower_mark_eV": -3.1, "upper_mark_eV": -1.7}}, "states_at_the_fermi_level_per_eV_per_atom": 0.73, "mean_states_per_eV_per_atom_in_ranges_from_the_fermi_level": {"−1.5 to 0 eV": 0.57, "−0.3 to 0 eV": 0.57, "0 to 0.3 eV": 0.54, "0 to 1.5 eV": 0.62}, "shares_at_the_fermi_level_percent": {"La 5d": 49, "La 4f": 3, "the rest": 48}, "states_at_the_fermi_level_per_eV_per_atom_of_its_element": {"La 5d": 1.79, "La 4f": 0.11, "P 3p": 0.061}}, "ground_state": {"method": "r²SCAN", "program": "our DFT code", "energy_above_hull_meV_per_atom": 0, "magnetic_order": "none"}, "notes_on_the_results": {"notes": ["Within 1.5 eV of the Fermi level the density of states, per eV and atom and averaged over about 0.1 eV, is highest (0.98) at the upper end of that range. Within 1.5 eV of the Fermi level it is lowest (0.32) at −1.20 eV.", "The rest of the states lies in shells that aren't named, such as most elements' outer s, or in no orbital, as between the atoms. At the Fermi level it is so large that the named shells are a poor description. Most metals' empty p shells aren't projected on, so their neighbours' counts and shares take in part of that weight."]}, "run_times": {"this_property": ["Our DFT code, r²SCAN single point with density of states (30 atoms, 5×5×5 k-mesh, 8×8×8 k-mesh for the density of states): 39 s on 16 vCPUs (AMD EPYC)."]}}